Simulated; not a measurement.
{"formula": "MgSiAs2", "space_group": "I-42d", "property": "electronic permittivity and Born charges", "method": {"name": "HSE06 perturbation theory, with the ions held, on the structure from r²SCAN", "program": "dft", "known_error": "In our tests of HSE06 on 19 crystals without moments, the electronic permittivity was typically 2% from the measured one, and at worst 35% too low."}, "notes": ["The indices and the reflectance, at normal incidence, hold well below the gap and above the vibrations, and the polarisability is by Clausius and Mossotti's relation. A single permittivity is a mean over directions, and the single index and the reflectance follow from the mean electronic permittivity. The principal indices are listed lowest first, and the birefringence is their spread.", "Tensors have x along a and y in the plane of a and b, and a Born tensor is that of the atom at its site's listed position, with a row for each direction of the field.", "The structure's stability wasn't tested in HSE06.", "The remaining notes are on the crystal's structure and ground state.", "The gap in r²SCAN is typically 20 to 30% too narrow, by our tests."], "values": {"electronic_permittivity": 8.48, "refractive_index": 2.91, "principal_refractive_indices": [2.893, 2.893, 2.952], "birefringence": 0.06, "reflectance_below_the_gap": 0.239, "electronic_polarisability_Å3_per_formula_unit": 15.9, "electronic_permittivity_tensor": [[8.37, 0, 0], [0, 8.37, 0], [0, 0, 8.72]], "born_charges_e": [{"site": "Mg", "mean": 1.92, "tensor": [[2.08, 0.21, 0], [-0.21, 2.08, 0], [0, 0, 1.6]]}, {"site": "Si", "mean": 2.04, "tensor": [[1.98, -0.49, 0], [0.49, 1.98, 0], [0, 0, 2.15]]}, {"site": "As", "mean": -1.98, "tensor": [[-1.96, 0, 0], [0, -2.1, 0.06], [0, -0.04, -1.88]]}]}, "structure": {"cell": {"a": 5.917, "c": 10.686}, "sites": [["Mg", "4a", 0, 0, 0], ["Si", "4b", 0, 0, 0.5], ["As", "8d", 0.2865, 0.25, 0.125]], "relaxed_in": "r²SCAN", "starting_structure": "a calculated one from the Materials Project"}, "ground_state": {"method": "r²SCAN", "program": "dft", "energy_above_hull_meV_per_atom": 0, "magnetic_order": "none"}, "run_times": {"this_property": ["HSE06 single point (8 atoms, 3×3×3 k-mesh): 35 s on 16 vCPUs (AMD EPYC).", "HSE06 DFPT permittivity and Born charges with their ground state (8 atoms, 3×3×3 k-mesh, 4×4×4 k-mesh for the field's response in a reduced basis, 2×2×2 k-mesh for the exact exchange in that response): 5.8 min on 16 vCPUs (AMD EPYC).", "Together these used 1.7 vCPU-hours."]}}